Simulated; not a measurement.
{"material": "amorphous SiO₂/largely crystalline HfO₂ with an oxide layer of 75% Gd and 25% Mg", "family": "dipole layers between amorphous silica and largely crystalline hafnia", "design": {"dopant": "Gd", "codopant": "Mg", "share": 25}, "added_cations_1e14_per_cm2": {"Gd": 5.44, "Mg": 1.81}, "method": "Learned potentials made this structure. NEP89 quenched the two films, and PET-MAD relaxed them, and then, with every mass set to 25 u, melted the middle of the stack at 5000 K, held it at 3200 K for 4.5 ps, cooled it to 1400 K in 9 ps and then to 100 K, and relaxed it. r²SCAN in VASP at 420 eV (PAW, Γ point, dipole correction) then relaxed it for up to 12 steps, towards 0.12 eV/Å. Atoms tagged 0 stayed where the potentials put them, and those tagged 2 moved as one body. A threshold shift is the vacuum step of a blank, which is the same stack with a layer of HfO₂, less this stack's. The learned potential is poor for open 4f shells, so it melted Y in place of Gd, and only the DFT relaxation tells the two apart. There Gd is trivalent, with its 4f electrons held in the core, so their levels are left out of the gap. Our DFT code has no PAW file of Eu, Gd or Yb with 4f in the core, so VASP calculated these cells. The undoped ones are our DFT code's.", "check_against_measurements": "This method missed its check: for six elements, differences between mean shifts were 0.32 V off, where 0.25 was allowed and predicting no change gives 0.44. That supports a large change's direction, and not its size. The other quantities are unchecked. Measured with Gd alone, in other stacks: about −0.35 V from a cap of unknown dose, though +0.11 V without the gate's silicon overlayer (Caraveo-Frescas et al., Applied Physics Letters, 2012).", "limits": "There is no silicon channel, gate metal or fixed charge, and the layer was put at the interface by hand. The potentials have no explicit long-range electrostatics. PET-MAD's energies favour large dipoles more than r²SCAN's do, so it probably exaggerates differences between layers. The slab's free faces can set its gap. The melt's height is fixed by an assumed volume for each oxide, which the added thickness mostly repeats.", "note": "This is one small glass. Its step scatters from glass to glass by 0.6 to 1.2 V, depending on the layer, so only the mean of many is a prediction. A state's shares are of its weight inside VASP's PAW spheres, and another division would give other shares.", "zero_of_the_shifts": "The blank only adds HfO₂ to HfO₂, which should shift nothing, yet its vacuum step lies 0.26 ± 0.05 V from that of the stack with no layer, for an unknown cause. So the zero of these shifts is unsure by about that much, and those from the blank were mostly more negative than the measured ones.", "threshold_shift_of_all_cells_V": {"mean": -0.456, "standard_error": 0.075, "cells": 126, "mean_from_the_stack_with_no_layer": -0.186}, "r2SCAN": {"vacuum_step_hafnia_less_silica_eV": -1.278, "slab_gap_eV": 4.145, "highest_filled_state_shares": {"Si": 0.0, "O": 0.97, "Hf": 0.01, "Gd": 0.02, "Mg": 0.0}, "lowest_empty_state_shares": {"Si": 0.0, "O": 0.13, "Hf": 0.87, "Gd": 0.0, "Mg": 0.0}, "threshold_shift_V": 0.426, "largest_force_left_eV_per_angstrom": 0.175, "dopants": {"Gd": {"effective_coordination_number": 5.73, "oxygen_bond_angstrom": 2.326, "share_of_its_oxygens_on_Si": 0.62, "share_of_its_oxygens_on_Hf": 0.41}, "Mg": {"effective_coordination_number": 4.3, "oxygen_bond_angstrom": 1.987, "share_of_its_oxygens_on_Si": 0.62, "share_of_its_oxygens_on_Hf": 0.5}}, "Si_O_Si_bridges": 38, "oxygens_on_one_Si": 19, "O_O_bonds": 0}, "structure_from_the_learned_potentials": {"cell_angstrom": [10.5, 10.5, 29.0], "elements": "Si O Si O O O O O O Si O O O O Si Si O Si O Si O O O O Si O Si Si O O Si O O Si Si Si O O O Si O Si O O O Si Si Si Si O O O O O O O O O O O Si Si O O Si O O Si O O O O O O O Hf Hf O O Hf O O O Hf O O Hf O Hf O O Hf O Hf O O Hf Hf O O Hf O O Hf O O O O Hf Hf Hf O O O O O Hf O Hf O O O O O O O O Hf Hf O O O Hf Hf Hf O O O O O O Hf Hf O Gd O Gd O Mg Gd O O O O O O Gd O Mg O O Gd Gd", "tags": "0001010000110101000111100111100111110110010100100001100100011101111000111121211111212121212121111122121121212222111221222221121112212212122212221111111111111111111", "positions_angstrom": [[9.522, 5.212, 6.613], [1.116, 10.161, 7.823], [8.882, 2.516, 6.606], [0.667, 0.436, 11.978], [2.77, 6.05, 5.78], [4.147, 0.453, 15.052], [8.828, 3.955, 5.829], [6.67, 3.954, 9.179], [2.35, 8.626, 5.898], [1.227, 9.735, 6.234], [4.624, 4.508, 12.71], [9.704, 5.518, 12.608], [7.623, 1.512, 6.339], [4.392, 8.213, 10.286], [9.323, 7.994, 6.553], [3.505, 4.504, 9.369], [2.025, 3.406, 5.518], [4.542, 7.228, 9.064], [2.175, 1.933, 7.569], [10.396, 1.534, 11.119], [6.954, 0.77, 13.278], [0.546, 1.674, 9.618], [3.344, 6.706, 12.544], [5.944, 7.46, 8.245], [6.15, 8.318, 6.865], [3.527, 3.333, 15.306], [9.292, 6.052, 14.088], [10.488, 8.443, 9.371], [2.752, 0.286, 9.698], [8.635, 5.38, 7.98], [1.447, 2.0, 6.111], [6.884, 9.974, 10.823], [2.438, 9.498, 13.552], [4.003, 9.79, 13.97], [9.111, 4.15, 11.922], [2.537, 4.548, 14.937], [1.71, 0.561, 5.391], [4.229, 3.086, 9.599], [5.904, 1.885, 11.146], [3.375, 7.465, 6.349], [9.518, 6.581, 5.77], [7.99, 0.445, 14.593], [7.717, 8.217, 6.445], [4.58, 5.684, 9.5], [3.365, 7.484, 7.974], [2.111, 4.739, 6.494], [3.14, 5.127, 12.243], [8.258, 4.146, 8.956], [6.875, 0.624, 7.505], [3.033, 4.495, 7.79], [9.944, 7.774, 8.059], [7.166, 10.071, 15.706], [10.198, 2.918, 11.974], [5.924, 9.937, 6.957], [8.842, 2.826, 8.204], [9.32, 9.13, 10.187], [4.935, 7.755, 5.894], [0.576, 4.932, 6.993], [10.242, 9.147, 5.864], [8.83, 1.126, 10.725], [8.244, 10.33, 9.985], [5.754, 2.639, 9.639], [5.98, 1.523, 8.497], [1.26, 8.045, 10.119], [6.126, 0.428, 11.891], [8.968, 4.475, 10.342], [3.6, 9.469, 18.417], [1.67, 0.915, 8.721], [10.326, 1.927, 6.234], [8.086, 10.448, 8.35], [2.596, 4.692, 10.737], [4.734, 10.225, 12.48], [8.514, 1.129, 20.016], [6.605, 9.206, 18.214], [1.472, 4.748, 23.605], [3.13, 7.78, 19.355], [8.477, 6.194, 22.075], [10.237, 6.045, 18.028], [8.519, 8.845, 19.913], [10.169, 7.645, 19.393], [8.445, 6.294, 19.929], [1.296, 3.664, 19.366], [6.72, 2.358, 21.599], [10.204, 2.389, 19.416], [1.465, 2.305, 23.542], [7.849, 6.847, 14.186], [3.221, 3.601, 23.181], [8.564, 3.654, 19.789], [6.722, 3.608, 23.185], [1.529, 1.181, 19.917], [4.975, 9.999, 23.601], [3.074, 2.493, 19.382], [10.219, 7.6, 21.584], [1.631, 10.311, 18.051], [10.24, 0.821, 18.071], [1.273, 8.884, 19.451], [8.444, 10.244, 18.474], [6.866, 2.476, 19.484], [6.725, 10.328, 21.788], [8.478, 10.006, 23.599], [8.446, 5.025, 18.263], [3.225, 5.072, 21.789], [1.314, 4.482, 16.053], [6.837, 7.603, 19.344], [10.221, 10.327, 21.778], [7.096, 1.212, 18.006], [3.22, 2.351, 21.593], [9.22, 4.733, 15.047], [4.975, 0.942, 22.079], [10.225, 8.854, 23.167], [1.473, 0.939, 22.067], [10.214, 2.354, 21.588], [1.534, 6.367, 19.906], [0.895, 1.786, 15.0], [9.665, 3.4, 17.566], [8.473, 2.312, 23.551], [4.975, 6.19, 22.078], [3.521, 4.14, 18.178], [3.226, 8.853, 23.171], [6.735, 7.606, 21.593], [3.228, 7.599, 21.589], [3.227, 10.324, 21.781], [4.969, 4.751, 23.609], [5.657, 2.278, 16.162], [8.387, 1.957, 15.03], [1.474, 7.558, 23.537], [4.948, 1.727, 19.769], [1.621, 5.214, 18.057], [9.997, 3.038, 15.639], [8.484, 7.562, 23.55], [6.724, 5.078, 21.796], [9.625, 8.738, 17.64], [8.473, 0.946, 22.073], [1.474, 6.185, 22.071], [5.079, 3.987, 16.719], [4.968, 2.308, 23.555], [7.429, 6.671, 17.603], [4.98, 7.558, 23.548], [8.474, 4.756, 23.606], [10.224, 5.072, 21.785], [4.964, 6.893, 19.77], [6.73, 8.856, 23.177], [10.22, 3.602, 23.177], [1.476, 9.999, 23.592], [2.776, 9.242, 11.154], [2.058, 4.532, 13.382], [5.324, 0.217, 17.081], [9.275, 9.997, 14.344], [2.705, 1.608, 15.667], [2.069, 7.758, 15.286], [5.975, 4.844, 15.189], [2.905, 1.43, 17.645], [3.396, 5.902, 15.235], [4.525, 8.406, 14.623], [2.528, 6.956, 17.577], [6.527, 4.062, 18.23], [6.143, 3.134, 13.82], [1.616, 9.661, 16.205], [0.645, 0.128, 13.904], [10.381, 7.124, 14.767], [7.713, 3.801, 12.619], [8.54, 8.221, 15.792], [5.219, 6.438, 13.872]]}, "structure_after_r2SCAN": {"cell_angstrom": [10.5, 10.5, 29.0], "elements": "Si O Si O O O O O O Si O O O O Si Si O Si O Si O O O O Si O Si Si O O Si O O Si Si Si O O O Si O Si O O O Si Si Si Si O O O O O O O O O O O Si Si O O Si O O Si O O O O O O O Hf Hf O O Hf O O O Hf O O Hf O Hf O O Hf O Hf O O Hf Hf O O Hf O O Hf O O O O Hf Hf Hf O O O O O Hf O Hf O O O O O O O O Hf Hf O O O Hf Hf Hf O O O O O O Hf Hf O Gd O Gd O Mg Gd O O O O O O Gd O Mg O O Gd Gd", "tags": "0001010000110101000111100111100111110110010100100001100100011101111000111121211111212121212121111122121121212222111221222221121112212212122212221111111111111111111", "positions_angstrom": [[9.522, 5.212, 6.613], [1.116, 10.161, 7.823], [8.882, 2.516, 6.606], [0.757, 0.408, 11.919], [2.77, 6.05, 5.78], [4.335, 0.672, 14.79], [8.828, 3.955, 5.829], [6.67, 3.954, 9.179], [2.35, 8.626, 5.898], [1.227, 9.735, 6.234], [4.559, 4.862, 12.355], [9.801, 5.393, 12.607], [7.623, 1.512, 6.339], [4.452, 8.163, 10.328], [9.323, 7.994, 6.553], [3.502, 4.544, 9.331], [2.025, 3.406, 5.518], [4.542, 7.228, 9.064], [2.175, 1.933, 7.569], [10.44, 1.504, 11.111], [7.015, 0.891, 13.176], [0.552, 1.693, 9.602], [3.058, 7.005, 12.436], [5.944, 7.46, 8.245], [6.15, 8.318, 6.865], [3.698, 3.5, 14.822], [9.294, 6.196, 13.917], [10.492, 8.385, 9.388], [2.781, 0.303, 9.666], [8.635, 5.38, 7.98], [1.447, 2.0, 6.111], [6.921, 9.992, 10.772], [2.607, 9.641, 13.414], [4.169, 9.929, 13.809], [9.118, 4.103, 11.869], [2.685, 4.724, 14.618], [1.71, 0.561, 5.391], [4.201, 3.123, 9.632], [5.936, 1.964, 11.103], [3.375, 7.465, 6.349], [9.518, 6.581, 5.77], [8.151, 0.699, 14.405], [7.717, 8.217, 6.445], [4.628, 5.675, 9.45], [3.365, 7.484, 7.974], [2.111, 4.739, 6.494], [3.029, 5.426, 12.024], [8.258, 4.146, 8.956], [6.875, 0.624, 7.505], [3.033, 4.495, 7.79], [9.944, 7.774, 8.059], [7.416, 10.389, 15.63], [10.197, 2.871, 11.989], [5.924, 9.937, 6.957], [8.842, 2.826, 8.204], [9.347, 9.114, 10.19], [4.935, 7.755, 5.894], [0.576, 4.932, 6.993], [10.242, 9.147, 5.864], [8.872, 1.111, 10.718], [8.292, 10.324, 9.965], [5.728, 2.668, 9.6], [5.98, 1.523, 8.497], [1.262, 7.95, 10.114], [6.211, 0.505, 11.804], [9.034, 4.46, 10.302], [3.696, 9.735, 17.97], [1.67, 0.915, 8.721], [10.326, 1.927, 6.234], [8.086, 10.448, 8.35], [2.484, 4.913, 10.555], [4.822, 10.318, 12.316], [8.668, 1.434, 19.533], [6.656, 9.562, 17.976], [1.634, 5.035, 23.09], [3.278, 8.044, 18.878], [8.639, 6.48, 21.56], [10.413, 6.345, 17.558], [8.678, 9.137, 19.439], [10.287, 7.94, 18.911], [8.601, 6.569, 19.403], [1.464, 3.916, 18.968], [6.882, 2.644, 21.084], [10.356, 2.646, 18.941], [1.628, 2.591, 23.027], [7.884, 7.029, 13.761], [3.383, 3.887, 22.666], [8.748, 3.972, 19.221], [6.884, 3.894, 22.67], [1.675, 1.434, 19.439], [5.137, 10.285, 23.086], [3.206, 2.747, 18.908], [10.381, 7.887, 21.069], [1.713, 10.55, 17.597], [10.373, 1.068, 17.628], [1.421, 9.123, 18.977], [8.545, 10.542, 17.993], [7.046, 2.846, 19.001], [6.887, 10.614, 21.273], [8.64, 10.292, 23.084], [8.644, 5.319, 17.652], [3.387, 5.358, 21.274], [1.461, 4.699, 15.71], [6.988, 7.878, 18.897], [10.384, 10.613, 21.262], [7.296, 1.597, 17.566], [3.382, 2.637, 21.078], [9.141, 5.117, 15.164], [5.137, 1.228, 21.564], [10.387, 9.141, 22.652], [1.635, 1.225, 21.551], [10.376, 2.641, 21.072], [1.7, 6.63, 19.443], [1.042, 2.015, 14.716], [9.943, 3.639, 17.147], [8.635, 2.599, 23.036], [5.137, 6.476, 21.563], [3.643, 4.396, 17.738], [3.389, 9.139, 22.656], [6.897, 7.892, 21.078], [3.391, 7.885, 21.074], [3.389, 10.61, 21.266], [5.131, 5.037, 23.094], [5.752, 2.649, 15.843], [8.614, 2.194, 14.775], [1.637, 7.844, 23.022], [5.112, 1.997, 19.194], [1.755, 5.464, 17.688], [10.171, 3.319, 15.244], [8.647, 7.848, 23.034], [6.886, 5.364, 21.28], [9.769, 9.029, 17.212], [8.635, 1.232, 21.558], [1.636, 6.471, 21.556], [5.218, 4.386, 16.342], [5.13, 2.594, 23.04], [7.586, 7.022, 17.114], [5.142, 7.845, 23.032], [8.636, 5.042, 23.091], [10.386, 5.358, 21.27], [5.118, 7.146, 19.298], [6.892, 9.142, 22.662], [10.383, 3.888, 22.662], [1.638, 10.285, 23.077], [2.757, 9.228, 11.132], [2.031, 4.722, 13.14], [5.378, 0.595, 16.899], [9.359, 10.194, 14.06], [2.861, 1.838, 15.277], [2.16, 7.833, 14.868], [6.093, 5.077, 14.732], [3.016, 1.664, 17.214], [3.609, 6.018, 14.945], [4.753, 8.56, 14.414], [2.703, 7.169, 17.144], [6.682, 4.448, 17.767], [5.91, 3.232, 13.521], [1.626, 9.851, 15.772], [0.779, 0.205, 13.894], [10.419, 7.307, 14.424], [7.683, 3.842, 12.5], [8.581, 8.424, 15.45], [5.453, 6.68, 13.426]]}, "run_times": ["melt and quench of 2 cells with the learned potential PET-MAD, 64 runs (163 atoms): 2,871 to 4,697 s each on 4 vCPUs (AMD EPYC).", "r²SCAN relaxation in VASP, 126 runs (163 atoms): 988 to 4,144 s each on 16 vCPUs (AMD EPYC, Intel Xeon).", "HSE06 single point in VASP, 4 runs (163 atoms): 1,244 to 1,640 s each on 16 vCPUs (AMD EPYC, Intel Xeon)."]}